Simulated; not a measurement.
{"formula": "Mg5Zn3", "space_group": "I4/mmm", "property": "orbital make-up of the electronic states", "method": {"name": "r²SCAN, with Löwdin's projections of the states", "program": "our DFT code", "known_error": "In our tests on 61 crystals, our DFT code and VASP agreed within 0.05 eV on a centre and 1 point on a share nine times in ten, but another choice of orbitals often changes a share by 10 to 60% of itself, and typically moves a centre by 0.1 eV, or by 0.3 for an early metal's d and 0.7 for a metal's p."}, "notes": ["Our DFT code projects the states on free atoms' orbitals, made orthogonal by Löwdin's method, and our own script averages over energy, so counts and shares are approximate.", "A shell's centre is the mean energy of the middle 80% of its filled states, over all its element's atoms, and its marks are the means around their 10% and 90% points. Its count includes its share of the bonds, so a formally empty shell has one too.", "In our tests against measurement (in arXiv:1505.05245 and arXiv:2007.11150), r²SCAN put the d states of Zn and Cd 1.6 to 3.2 eV too high.", "Energies are from the Fermi level, and states are counted down to −17 eV. A shell may have gaps between its marks, so its centre is a mean and needn't be a level. Weight in a distant band can pull a mark far out, and the centre too.", "Densities of states are of both spins, and are converged to about 5%, except beside narrow peaks and in dips. Those at the Fermi level are averaged over about 0.1 eV, so beside a steep edge they take in its tail."], "caution": "Some of these results are doubtful; see the notes after them.", "values": {"filled_shells": {"Zn 3d": {"electrons_per_atom": 10.0, "centre_eV": -7.61, "lower_mark_eV": -7.9, "upper_mark_eV": -7.4}}, "states_at_the_fermi_level_per_eV_per_atom": 0.31, "mean_states_per_eV_per_atom_in_ranges_from_the_fermi_level": {"−1.5 to 0 eV": 0.32, "−0.3 to 0 eV": 0.32, "0 to 0.3 eV": 0.32, "0 to 1.5 eV": 0.35}, "shares_at_the_fermi_level_percent": {"Zn 3d": 1, "the rest": 99}, "states_at_the_fermi_level_per_eV_per_atom_of_its_element": {"Zn 3d": 0.005}}, "structure": {"cell": {"a": 4.377, "c": 15.547}, "sites": [["Mg", "2a", 0, 0, 0], ["Mg", "8g", 0, 0.5, 0.1349], ["Zn", "2b", 0, 0, 0.5], ["Zn", "4e", 0, 0, 0.2478]], "relaxed_in": "r²SCAN", "starting_structure": "a calculated one from the Alexandria database"}, "ground_state": {"method": "r²SCAN", "program": "our DFT code", "energy_above_hull_meV_per_atom": 58, "magnetic_order": "none"}, "notes_on_the_results": {"notes": ["Within 1.5 eV of the Fermi level the density of states, per eV and atom and averaged over about 0.1 eV, is highest (0.39) at +1.15 eV. Within 1.5 eV of the Fermi level it is lowest (0.29) at −0.75 eV.", "The rest of the states lies in shells that aren't named, such as most elements' outer s, or in no orbital, as between the atoms. At the Fermi level it is so large that the named shells are a poor description. Most metals' empty p shells aren't projected on, so their neighbours' counts and shares take in part of that weight.", "The remaining notes are on the crystal's structure and ground state.", "Another structure of this formula, one built by analogy with a form of Mg₅Hg₃, in space group P6_3/mcm, lies 26 meV per atom below the crystal."]}, "run_times": {"this_property": ["Our DFT code, r²SCAN single point with density of states (8 atoms, 9×9×9 k-mesh, 16×16×16 k-mesh for the density of states): 17 s on 16 vCPUs (Intel Xeon)."]}}